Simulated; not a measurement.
{"formula": "Cs3Pb2Cl7", "space_group": "I4/mmm", "property": "effective masses", "method": {"name": "r²SCAN+rVV10 without spin–orbit coupling or phonons, as the bare bands' conductivity masses, averaged over each edge's carriers at 300 K", "program": "The DFT code and BoltzTraP2 26.3.1", "known_error": "Without spin–orbit coupling, masses in compounds of Tl, Pb, Bi, Po or At can be far off, and in our tests on two lead chalcogenides were about four times the measured ones or more."}, "notes": ["A carrier's mass is the harmonic mean over directions.", "The distance to the next band is the least at one k-point, among the states within 0.1 eV of the edge.", "Spin–orbit coupling on its heavy atoms can change the masses markedly.", "Values are capped at 50 mₑ. A heavier mass is only rough, and the interpolation's noise can make it far too light.", "Coordinates of k are in the reciprocal axes of the conventional cell.", "The remaining notes are on the crystal's structure and ground state.", "Without spin–orbit coupling, the gap in r²SCAN+rVV10 of a halide of Tl or Pb is typically about 10% too narrow.", "With spin–orbit coupling a gap in r²SCAN+rVV10 is usually too narrow, so it needn't be nearer the real one than the gap without."], "values": {"electron_mass_mₑ": 0.41, "electron_masses_by_direction_mₑ": {"in the ab plane": 0.28, "along c": 6.6}, "electron_density_of_states_mass_mₑ": 0.93, "effective_density_of_conduction_states_at_300_K_per_cm3": 2.3e+19, "conduction_bottom_at": "zone-boundary point k = (0.5, 0.5, 0)", "distance_to_the_next_conduction_band_eV": 0.0, "hole_mass_mₑ": 0.38, "hole_masses_by_direction_mₑ": {"in the ab plane": 0.25, "along c": "over 50"}, "hole_density_of_states_mass_mₑ": 0.82, "effective_density_of_valence_states_at_300_K_per_cm3": 1.9e+19, "valence_top_at": "zone-boundary point k = (0.5, 0.5, 0)", "distance_to_the_next_valence_band_eV": 0.34}, "structure": {"cell": {"a": 5.61, "c": 28.218}, "sites": [["Cs", "2a", 0, 0, 0], ["Cs", "4e", 0, 0, 0.18], ["Pb", "4e", 0, 0, 0.399], ["Cl", "2b", 0, 0, 0.5], ["Cl", "4e", 0, 0, 0.2992], ["Cl", "8g", 0, 0.5, 0.0954]], "relaxed_in": "r²SCAN+rVV10", "starting_structure": "a calculated one from the Alexandria database"}, "ground_state": {"method": "r²SCAN+rVV10", "program": "dft", "energy_above_hull_meV_per_atom": 25, "magnetic_order": "none"}, "notes_on_the_results": {"notes": ["Holes, whose edge lies at the zone-boundary point k = (0.5, 0.5, 0): 0.25 mₑ in the ab plane and 28000 along c, with a harmonic mean of 0.38. Their density-of-states mass, with all bands and valleys, is 0.82 mₑ. At the edge's own wavevector, the next band lies 0.34 eV lower. Among the states within 0.1 eV of the edge, that vertical distance is no smaller."]}, "run_times": {"this_property": ["r²SCAN+rVV10 single point with band energies, 2 runs (12 atoms, 25 k-points): 12 s (bands at 1 k-point) and 17 s (bands at 21 k-points) on 4 vCPUs (AMD EPYC).", "r²SCAN+rVV10 single point with band energies, 5 runs (12 atoms, 25 k-points): from 6 s (bands at 58 k-points) to 28 s (bands at 320 k-points) on 16 vCPUs (AMD EPYC), summing to 74 s.", "BoltzTraP2, band interpolation and Boltzmann transport (12 atoms, 6 bands, 420 irreducible k-points): 8 s on 4 vCPUs (Intel Xeon).", "Together these used 22 vCPU-minutes."]}}